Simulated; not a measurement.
{"property": "formation energy and charge levels of a defect in a 2D semiconductor or insulator", "host": "monolayer PtSe₂ (1T)", "formula": "PtSe2", "defect": "Rh on a site of Pt beside a vacancy on a site of Se", "symbol": "Rh_Pt–v_Se", "series": ["Atoms on a site of Pt, beside a vacancy on a site of Se, in monolayer PtSe₂, with what is put in changing", "Monolayers with Rh on the site of a cation beside a vacancy on the site of an anion, with the host changing"], "method": "Plane-wave PAW DFT in our DFT code, on a free-standing monolayer that repeats only in its plane, with no symmetry and no vibrations. r²SCAN+rVV10 made 62 rough relaxations in a cell of 36 sites at one k-point, from different sites, remade bonds, random moves and net spins, and from the lowest neutral shapes among 120 relaxations in the learned potential PET-MAD and in another. r²SCAN+rVV10 relaxed the lowest few at each charge in the main cell of 75 sites at Γ, and HSE06, which has no dispersion here, relaxed the lowest few of those, and each charge's shape at the next. r²SCAN+rVV10 also tried HSE06's lowest. rev-vdW-DF2 relaxed only r²SCAN+rVV10's lowest, or failing that HSE06's. Each of these three functionals has its own lattice, which is held. Forces were brought under 0.025 eV/Å. The charges from −2 to +2 were tried. The screened hybrid is a single point on HSE06's structure. It is r²SCAN with a share of exact exchange that follows the sheet's calculated screening, from 6% at short range to 100% at long range. Spin–orbit coupling is only in the values that name it, which are single points with any moment along the normal. Each listed charge's lowest state in the main cell was tested by our DFT code's search for lower electronic states. A charged cell is corrected to a lone defect by our own form of the dielectric-slab correction (after Komsa and others, Phys. Rev. X 4, 031044), with r²SCAN+rVV10's static polarisabilities and the far atoms' potentials. VASP 6.6.1 repeated r²SCAN+rVV10's structures as single points.", "lab_check_and_known_error": "This kind missed its lab check for levels, sites and ionisation energies, and passed it for the type of doping. The levels were measured by tunnelling in Mo and W dichalcogenides on substrates, while these sheets are free, and are themselves uncertain by 0.1 to 0.35 eV. With spin–orbit shifts added, HSE06's one-electron levels missed 21 measured depths by 0.30 eV on average (14% of the gap, against a mark of 10%), mostly by being shallower, and ordered 87% of clearly different pairs rightly. Its charge transition levels missed 12 by 0.29 eV (15%), the screened hybrid's by 0.27 (14%), and both ordered only 55% rightly. HSE06 had the measured type of doping in 24 of 26 cases, and the site, shape or spin in 10 of 14, some of them measured on thicker crystals, and two hosts' ionisation energies missed by 3% on average. Before doubtful measurements were set aside those were 25 of 29, 10 of 15 and, for three hosts, 6%. No formation energy was checked against a measurement. In r²SCAN+rVV10, and mostly in Mo and W dichalcogenides, a cell about twice as large moved formation energies and levels by 0.02 eV on average (under 1% of the mean energy or gap), though a shallow carrier's can move by 0.2. In that functional VASP repeated 49 formation energies to 0.02 eV on average (0.7% of their mean size), and 99 levels to under 0.01 eV (0.3% of the gap). In 59 cases from across this kind, a search with three times the starts found an HSE06 state that was over 0.1 eV lower (4% of a typical gap) at 10 of 195 charges, by up to 0.85 eV, though at none in a Mo or W dichalcogenide.", "definitions": "A defect counts as named while its guests stay near their sites and no other atom leaves its own by most of a bond. Other defects of the same atoms, such as swaps, weren't searched in full. Charge transition levels are thermodynamic, between the lowest shapes and spins found at each charge, and include the weakly screened energy of charging a sheet in vacuum. Of the band gaps, only the screened hybrid's and G₀W₀'s have that energy too, so a level just beyond another method's edge (a negative depth) can be inside a free sheet's gap. The screened hybrid's depths can be a few tenths of an eV too large, as its gap is mostly wider than G₀W₀'s and lacks spin–orbit coupling. A substrate or a dielectric would narrow the gap, and make donors and acceptors shallower. A carrier spreads over the cell if its mean weight on the outer half of the atoms is over 60% of that on all. A charge that is only such a carrier isn't counted, and a method that doesn't hold a charge has no value for its levels. A defect that is positive at mid-gap acts as a donor, and one that is negative as an acceptor, while a neutral one may still be a deep trap. There two charges are given where a level lies within 0.1 eV, and a neutral defect's spread carrier counts as given up. The screening length is 2π times the in-plane polarisability. One-electron levels are Kohn–Sham eigenvalues above that method's valence band, aligned by the far atoms with no charge correction. They're among the ten bands on either side of the last filled one, less those that spread over the cell. Without spin or spin–orbit coupling each holds two electrons. HSE06's solid reservoirs have r²SCAN+rVV10's cells, which are scaled to its own minimum unless they hold layers, chains or molecules. In a limit that is rich in one of the host's elements, the monolayer sets the other's, and no further compound is considered. A method in which the monolayer is unstable against its elements has no such limits. Heights count from the bent sheet, and nearest atoms are in Å from the defect's middle, with z along the normal. Moments are Hirshfeld's. A small v is a vacancy.", "notes": ["HSE06 suits metals poorly, so its formation energies that rest on metallic Pt are less sure, though the levels don't rest on that. In HSE06, r²SCAN+rVV10 and rev-vdW-DF2 that metal has a cohesion of about 4.9, 6.1 and 5.9 eV an atom.", "HSE06 suits metals poorly, so its formation energies that rest on metallic Rh are less sure, though the levels don't rest on that. In HSE06, r²SCAN+rVV10 and rev-vdW-DF2 that metal has a cohesion of about 4.4, 5.8 and 6.1 eV an atom.", "Rh_Pt–v_Se(-1) has opposed moments in HSE06, which favours them, so it may be a broken-symmetry stand-in for the true spin state. Its largest moment is 0.3 μB there, and 0.0 in r²SCAN+rVV10.", "In r²SCAN+rVV10 the level to the charge +2 lies well inside the valence band, and isn't listed.", "In HSE06 the level to the charge -2 lies well inside the conduction band, and isn't listed."], "host_values": {"lattice_constants_Å": {"HSE06": [3.692], "r²SCAN+rVV10": [3.684], "rev-vdW-DF2": [3.719]}, "bonds_in_HSE06_Å": {"Pt–Se": [2.5]}, "band_gap_eV": {"HSE06": 1.98, "screened hybrid": 2.47, "r²SCAN+rVV10": 1.57, "rev-vdW-DF2": 1.3, "r²SCAN+rVV10 with spin–orbit coupling": 1.4, "G₀W₀ from r²SCAN, on HSE06's structure": 2.35}, "valence_band_from_the_vacuum_eV": {"HSE06": -6.13, "screened hybrid": -6.44, "r²SCAN+rVV10": -5.95, "rev-vdW-DF2": -5.86, "r²SCAN+rVV10 with spin–orbit coupling": -5.75}, "static_screening_length_in_r²SCAN+rVV10_Å": 45.9, "formation_energy_eV_per_formula_unit": {"HSE06": -1.55, "r²SCAN+rVV10": -1.06, "rev-vdW-DF2": -0.88}}, "formation_energy_when_neutral_eV": {"caution": "Some of these results are doubtful; see the notes after them.", "from fcc Rh, fcc Pt and solid Se (P3_121)": {"HSE06": 1.9, "r²SCAN+rVV10": 2.16, "rev-vdW-DF2": 2.02, "r²SCAN+rVV10 in VASP": 2.15}, "on the two limits": "They are lower bounds, since a guest's own compounds with the host's elements may form first, which can raise them by several eV.", "Pt-rich, with Rh from fcc Rh": {"HSE06": 1.12, "r²SCAN+rVV10": 1.62, "rev-vdW-DF2": 1.58}, "Se-rich, with Rh from fcc Rh": {"HSE06": 0.35, "r²SCAN+rVV10": 1.09, "rev-vdW-DF2": 1.14}, "notes_on_the_results": {"caution": ["The defect overlaps its images, so this value depends on the cell's size. In r²SCAN+rVV10 it moves by +0.13 eV from Γ to the zone's boundary."]}}, "energy_to_part_it_into_its_two_neutral_defects_eV": {"HSE06": 0.73, "r²SCAN+rVV10": 0.51, "rev-vdW-DF2": 0.4}, "charge_with_the_Fermi_level_at_mid_gap": {"HSE06": "0", "screened hybrid": "0", "r²SCAN+rVV10": "0", "rev-vdW-DF2": "0"}, "charges_stable_within_the_gap": {"HSE06": [1, 0, -1], "screened hybrid": [1, 0, -1]}, "charge_transition_levels": [{"transition": "(+1/0)", "from_the_vacuum_eV": {"HSE06": -5.87, "screened hybrid": -5.92, "r²SCAN+rVV10": -5.92, "rev-vdW-DF2": -5.87, "r²SCAN+rVV10 with spin–orbit coupling": -5.89, "r²SCAN+rVV10 in VASP": -5.93}, "above_the_valence_band_eV": {"HSE06": 0.27, "screened hybrid": 0.52, "r²SCAN+rVV10": 0.03, "rev-vdW-DF2": -0.01, "r²SCAN+rVV10 with spin–orbit coupling": -0.14}, "below_the_conduction_band_eV": {"HSE06": 1.71, "screened hybrid": 1.96, "r²SCAN+rVV10": 1.55, "rev-vdW-DF2": 1.32, "r²SCAN+rVV10 with spin–orbit coupling": 1.53}}, {"transition": "(0/-1)", "from_the_vacuum_eV": {"HSE06": -4.95, "screened hybrid": -4.98, "r²SCAN+rVV10": -4.99, "rev-vdW-DF2": -5.01, "r²SCAN+rVV10 with spin–orbit coupling": -4.97, "r²SCAN+rVV10 in VASP": -4.99}, "above_the_valence_band_eV": {"HSE06": 1.19, "screened hybrid": 1.46, "r²SCAN+rVV10": 0.96, "rev-vdW-DF2": 0.85, "r²SCAN+rVV10 with spin–orbit coupling": 0.79}, "below_the_conduction_band_eV": {"HSE06": 0.79, "screened hybrid": 1.01, "r²SCAN+rVV10": 0.61, "rev-vdW-DF2": 0.46, "r²SCAN+rVV10 with spin–orbit coupling": 0.61}}], "agreement_of_the_methods": "HSE06, r²SCAN+rVV10 and rev-vdW-DF2 agree on the sign of the formation energy from the elements, and span 0.26 eV, or 12% of the largest. HSE06, screened hybrid, r²SCAN+rVV10 and rev-vdW-DF2 agree on its charge at mid-gap. From the vacuum, the 4 functionals' (+1/0) levels span 0.05 eV, or 3% of HSE06's gap. From the vacuum, the 4 functionals' (0/-1) levels span 0.06 eV, or 3% of HSE06's gap.", "states": [{"charge": 1, "method": "HSE06", "net_spin_μB": 0, "structure": "One Rh lies on a site of Pt, with 5 Se at 2.39 and 2.46 (×4) Å. A site of Se is empty, and around it Pt–Pt is 3.73 Å, against 3.69 Å in the perfect sheet. The two sites are 2.50 Å apart.", "Bader_charges_e": ["Rh +0.24"], "one_electron_levels_in_the_gap_eV": {"HSE06": ["0.77: empty, 64% on Se, 31% on Pt, 5% on Rh", "1.50: empty, 56% on Se, 42% on Pt"], "r²SCAN+rVV10 with spin–orbit coupling": ["0.23 (×2): empty", "0.90 (×2): empty", "1.38 (×2): empty"]}, "charge_correction_eV": 0.72, "nearest_atoms": ["Rh 0.00 -1.07 -0.03", "Se 0.00 -3.12 -1.24", "Se 1.82 -2.10 1.27", "Se -1.82 -2.10 1.27", "Se 1.84 0.00 -1.28", "Se -1.84 0.00 -1.28", "Pt 1.86 2.14 -0.07", "Pt -1.86 2.14 -0.07", "Se 0.00 3.19 -1.33", "Se 3.65 1.08 1.28", "Se -3.65 1.08 1.28", "Se -1.83 4.23 1.27", "Se 1.83 4.23 1.27", "Pt 1.84 -4.26 -0.01", "Pt -1.84 -4.26 -0.01", "Pt 3.70 -1.06 0.00", "Pt -3.70 -1.06 0.00"], "next_states_found": [{"higher_by_eV": {"HSE06": 0.47}, "net_spin_μB": 2, "structure": "One Rh lies 0.15 Å along the normal and 0.11 Å sideways from a site of Pt, with 5 Se at 2.36, 2.43, 2.46 and 2.49 (×2) Å. A site of Se is empty, and around it Pt–Pt is 3.63 Å, against 3.69 Å in the perfect sheet. The two sites are 2.50 Å apart."}]}, {"charge": 0, "method": "HSE06", "net_spin_μB": 1, "structure": "One Rh lies on a site of Pt, with 5 Se at 2.39 and 2.46 (×4) Å. A site of Se is empty, and around it Pt–Pt is 3.64 Å, against 3.69 Å in the perfect sheet. The two sites are 2.50 Å apart.", "largest_moments_μB": ["Se 0.16", "Se 0.16", "Pt 0.15", "Pt 0.15"], "Bader_charges_e": ["Rh +0.27"], "one_electron_levels_in_the_gap_eV": {"HSE06": ["0.44: up, filled, 67% on Se, 29% on Pt", "1.38: up, empty, 56% on Se, 43% on Pt", "1.04: down, empty, 60% on Se, 33% on Pt, 7% on Rh", "1.83: down, empty, 56% on Se, 42% on Pt"], "r²SCAN+rVV10 with spin–orbit coupling": ["0.20: filled", "0.46: empty", "0.91: empty", "1.18: empty"]}, "nearest_atoms": ["Rh 0.00 -1.06 -0.04", "Se 0.00 -3.13 -1.24", "Se 1.82 -2.09 1.28", "Se -1.82 -2.09 1.28", "Se 1.83 -0.01 -1.31", "Se -1.83 -0.01 -1.32", "Pt 1.82 2.12 -0.08", "Pt -1.82 2.12 -0.08", "Se 0.00 3.18 -1.35", "Se 3.62 1.06 1.28", "Se -3.62 1.06 1.28", "Se -1.82 4.22 1.26", "Se 1.82 4.22 1.26", "Pt 1.83 -4.25 0.00", "Pt -1.83 -4.25 0.00", "Pt 3.68 -1.07 -0.01", "Pt -3.68 -1.07 -0.01"]}, {"charge": -1, "method": "HSE06", "net_spin_μB": 0, "structure": "One Rh lies on a site of Pt, with 5 Se at 2.39, 2.45 (×2) and 2.49 (×2) Å. A site of Se is empty, and around it Pt–Pt is 3.61 Å, against 3.69 Å in the perfect sheet. The two sites are 2.50 Å apart.", "largest_moments_μB": ["Pt -0.26", "Pt 0.26", "Se 0.26", "Se -0.26"], "Bader_charges_e": ["Rh +0.28"], "one_electron_levels_in_the_gap_eV": {"HSE06": ["0.58: up, filled, 65% on Se, 31% on Pt", "1.76: up, empty, 55% on Se, 40% on Pt, 5% on Rh", "0.58: down, filled, 65% on Se, 31% on Pt", "1.76: down, empty, 55% on Se, 40% on Pt, 5% on Rh"], "r²SCAN+rVV10 with spin–orbit coupling": ["0.02 (×2): filled", "0.08 (×2): filled", "0.45 (×2): filled", "1.20 (×2): empty"]}, "charge_correction_eV": 0.75, "nearest_atoms": ["Rh 0.00 -1.06 -0.05", "Se 0.00 -3.13 -1.24", "Se -1.82 -0.03 -1.33", "Se 1.82 -0.03 -1.33", "Se 1.83 -2.09 1.29", "Se -1.83 -2.09 1.29", "Pt -1.81 2.10 -0.08", "Pt 1.81 2.10 -0.08", "Se 0.00 3.16 -1.35", "Se 3.63 1.06 1.26", "Se -3.63 1.06 1.26", "Se -1.82 4.21 1.24", "Se 1.82 4.21 1.24", "Pt 1.83 -4.25 0.02", "Pt -1.83 -4.25 0.02", "Pt 3.68 -1.07 -0.02", "Pt -3.67 -1.07 -0.02"], "next_states_found": [{"higher_by_eV": {"HSE06": 0.19}, "net_spin_μB": 2, "structure": "One Rh lies on a site of Pt, with 5 Se at 2.37, 2.46 (×2) and 2.48 (×2) Å. A site of Se is empty, and around it Pt–Pt is 3.70 Å, against 3.69 Å in the perfect sheet. The two sites are 2.50 Å apart."}]}], "run_times": ["r²SCAN+rVV10 single point in our DFT code (36 atoms): 16 s on 4 vCPUs (AMD EPYC).", "r²SCAN+rVV10 rough relaxations of the search, up to eight in turn, in our DFT code, 14 runs (35 atoms): 61 to 1,107 s each on 4 vCPUs (AMD EPYC 9755).", "relaxations with a learned potential, and not DFT (35 atoms): 2 s on one shared H100.", "relaxations with the learned potential PET-MAD, and not DFT (35 atoms): 73 s on 16 vCPUs (AMD EPYC).", "r²SCAN+rVV10 single point in our DFT code, 6 runs (74 to 75 atoms): 33 to 159 s each on 16 vCPUs (AMD EPYC, AMD EPYC 9755, Intel Xeon 6975P-C).", "r²SCAN+rVV10 relaxation in our DFT code, 8 runs (74 atoms): 119 to 451 s each on 16 vCPUs (AMD EPYC 9755, Intel Xeon 6975P-C).", "HSE06 single point in our DFT code (75 atoms): 15 s on one H200.", "HSE06 relaxation in our DFT code, 8 runs (74 atoms): 13 to 27 s each on one H100.", "HSE06 search for a lower electronic state in our DFT code, 4 runs (74 atoms): 28 to 37 s each on one H100.", "r²SCAN+rVV10 search for a lower electronic state in our DFT code, 4 runs (74 atoms): 343 to 639 s each on 16 vCPUs (AMD EPYC 9755, Intel Xeon 6975P-C).", "screened hybrid single point in our DFT code (75 atoms): 23 s on one H200.", "screened hybrid single point with a search for a lower electronic state in our DFT code, 4 runs (74 atoms): 40 to 107 s each on one H100.", "rev-vdW-DF2 single point in our DFT code (75 atoms): 21 s on 16 vCPUs (AMD EPYC).", "rev-vdW-DF2 relaxation with a search for a lower electronic state in our DFT code, 4 runs (74 atoms): 59 to 173 s each on 16 vCPUs (AMD EPYC 9755, Intel Xeon 6975P-C).", "r²SCAN+rVV10 spin–orbit single point in our DFT code (75 atoms): 12 s on one H100.", "r²SCAN+rVV10 spin–orbit single point with a search for a lower electronic state in our DFT code, 4 runs (74 atoms): 18 to 33 s each on one H100."]}